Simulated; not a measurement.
{"formula": "ZnMnTeO6", "space_group": "P-31c", "property": "lattice thermal conductivity", "of": {"temperature_K": 600}, "method": {"name": "the phonons' Boltzmann equation with three-phonon, four-phonon and isotope scattering but none by spins, and wave-like tunnelling between branches, on forces from r²SCAN+U", "program": "The DFT code, phono3py 4.13 and FourPhonon 1.3, with our own scripts for the force constants", "known_error": "In our test of r²SCAN near 300 K on 44 crystals that are bonded in three dimensions, it lay typically 13% above single crystals' measured values and 50% above polycrystals', and one in ten was off by a factor of 2. None of those was a metal or a magnet, or held hydrogen."}, "notes": ["The crystal is taken as perfectly ordered, and any mixing of its elements on one kind of site, as in a solid solution, would usually lower the conductivity, and greatly if their masses differ widely.", "The conductivity is a mean over directions, for the perfect lattice as it is at 0 K, whether or not that survives to this temperature.", "The force constants were fitted to the forces in 40 randomly displaced supercells, with Born charges found by perturbation theory with PBEsol+U, on the crystal as relaxed in that, with a U of 3.9 eV on Mn.", "The strongest bonds set the cubic forces' share, which says little of a loosely held atom.", "The carriers' medians are weighted by the heat that each mode carries, and that of the free path needn't be the product of the other two. These medians follow whichever modes still carry the heat, so more scattering can raise them.", "Branches are counted from the lowest at each wavevector.", "The phonons' mesh has 405 wavevectors, and a listed mode's share of the heat is that of all its equivalent wavevectors together. The modes nearest Γ also stand for the longer waves that the mesh misses, so their shares, and those of the lowest frequencies, depend on the mesh. The four-phonon rates are sampled at random, so the lifetime and share of a mode that is scattered mostly that way can be far off.", "Tunnelling between branches is in the conductivity, and is left out of the shares of the heat and of the medians.", "The heat capacity and the diffusivity too are the vibrations' alone.", "Wavevectors q are in the reciprocal axes of the conventional cell.", "The values leave out spin–orbit coupling.", "The remaining notes are on the crystal's structure and ground state.", "In our tests on oxides, the gap in r²SCAN with a U missed measured ones by 0.5 eV on average, and was about as often too wide as too narrow.", "r²SCAN+U can choose the wrong magnetic order, or give one to a crystal that really has none."], "structure": {"cell": {"a": 4.981, "c": 8.979}, "sites": [["Zn", "2b", 0, 0, 0], ["Mn", "2c", "1/3", "2/3", 0.25], ["Te", "2d", "2/3", "1/3", 0.25], ["O", "12i", 0.0042, 0.3584, 0.1342]], "relaxed_in": "r²SCAN+U (U = 1.7 eV on Mn)", "starting_structure": "a calculated one from the Alexandria database"}, "values": {"conductivity_W_per_m_K": 4.0, "conductivity_by_axis_W_per_m_K": {"a": 4.7, "b": 4.7, "c": 2.6}, "isotopically_pure_conductivity_W_per_m_K": 4.0, "conductivity_in_100_nm_grains_W_per_m_K": 3.2, "conductivity_by_axis_within_one_100_nm_grain_W_per_m_K": {"a": 3.7, "b": 3.7, "c": 2.2}, "frequency_below_which_heat_is_carried_in_100_nm_grains_cm-1": {"50%": 91, "90%": 350}, "percent_of_heat_by_the_lowest_three_branches_in_100_nm_grains": 53, "lattice_thermal_diffusivity_mm2_per_s": 1.1, "isochoric_heat_capacity_MJ_per_m3_K": 3.52, "heat_carriers": {"median_free_path_nm": 14, "median_speed_km_per_s": 3.4, "median_lifetime_ps": 3.9, "percent_of_heat_capacity_that_carries_half_the_heat": 0.71}, "frequency_below_which_heat_is_carried_cm-1": {"50%": 75, "90%": 334}, "percent_of_heat_by_frequency_cm-1": {"0 to 50": 19, "50 to 100": 46, "100 to 150": 14, "150 to 200": 5, "200 to 250": 3, "250 to 300": 3, "300 to 350": 4, "350 to 400": 3, "over 400": 5}, "percent_of_heat_by_branch": {"1": 10, "2": 29, "3": 23, "4": 7, "5": 8, "6": 1, "7 to 54": 23}, "modes_that_carry_the_most_heat": [{"branch": 2, "at": "q = (1/9, 0, 0)", "equivalent_wavevectors": 6, "frequency_cm-1": 35, "speed_km_per_s": 3.9, "lifetime_ps": 39, "percent_of_heat": 9.9}, {"branch": 3, "at": "q = (1/9, 0, 0)", "equivalent_wavevectors": 6, "frequency_cm-1": 63, "speed_km_per_s": 7.2, "lifetime_ps": 12, "percent_of_heat": 9.8}, {"branch": 3, "at": "q = (1/9, 0, 1/5)", "equivalent_wavevectors": 12, "frequency_cm-1": 70, "speed_km_per_s": 6.5, "lifetime_ps": 5.5, "percent_of_heat": 6.4}, {"branch": 2, "at": "q = (1/9, 0, 1/5)", "equivalent_wavevectors": 12, "frequency_cm-1": 40, "speed_km_per_s": 3.4, "lifetime_ps": 11, "percent_of_heat": 3.5}, {"branch": 2, "at": "q = (1/9, 0, 2/5)", "equivalent_wavevectors": 12, "frequency_cm-1": 60, "speed_km_per_s": 3.3, "lifetime_ps": 13, "percent_of_heat": 3.1}, {"branch": 3, "at": "q = (0, 0, 1/5)", "equivalent_wavevectors": 2, "frequency_cm-1": 41, "speed_km_per_s": 5.4, "lifetime_ps": 14, "percent_of_heat": 2.1}, {"branch": 2, "at": "q = (2/9, −1/9, 1/5)", "equivalent_wavevectors": 6, "frequency_cm-1": 65, "speed_km_per_s": 3.5, "lifetime_ps": 14, "percent_of_heat": 2.0}, {"branch": 5, "at": "q = (1/9, 0, 2/5)", "equivalent_wavevectors": 12, "frequency_cm-1": 91, "speed_km_per_s": 4.8, "lifetime_ps": 3.9, "percent_of_heat": 2.0}], "heat_capacity_weighted_anharmonic_linewidth_percent_of_frequency": 3.1, "cubic_forces_at_classical_thermal_displacements_percent_of_harmonic": 17, "four_phonon_percent_of_heat_carrying_phonons_scattering": 17, "tunnelling_percent_of_conductivity": 11}, "ground_state": {"method": "r²SCAN+U", "program": "dft", "energy_above_hull_meV_per_atom": 0, "magnetic_order": "antiferromagnetic"}, "notes_on_the_results": {"notes": ["The forces are those of the antiferromagnetic state that was calculated, at 0 K. Its spins then have less symmetry than the crystal, so the fit averages the force constants over their domains, and misses the harmonic forces by 0.9%. Heat that the spins carry is left out, and so is their scattering of phonons. That scattering would lower the lattice's part, above all where the spins are disordered. In our test at 300 K, MnF₂, MnO and MnTe, and NiO and Fe₂O₃ with a U, came out at 0.7 to 1.4 times their measured conductivities, but Cr₂O₃ at 3.4 times.", "The conductivity would be 22% higher without four-phonon scattering, and unchanged in the relaxation-time approximation.", "Our own correction for the longest sound waves, which phono3py's mesh samples poorly, gives 13% of the conductivity.", "The grains' walls are taken to scatter every phonon. The conductivity in grains includes 0.46 W/(m K) of tunnelling, which was calculated again with the walls' scattering added to the modes' widths. The values by axis within one grain include tunnelling.", "Tunnelling isn't calculated again for the mean values without four-phonon scattering and with one isotope of each element, but is held at 0.46 W/(m K).", "By the fitted force constants, the lowest optical mode at Γ is 75 cm⁻¹, moving the atoms mostly perpendicular to c, with 47% of its kinetic energy on Te, 32% on O and 20% on Mn; and the lowest mode of the waves that double the cell, at A, is 48 cm⁻¹, moving the atoms mostly perpendicular to c, with 40% of its kinetic energy on Te, 28% on O, 17% on Mn and 15% on Zn. A mode can be low because its atoms are heavy, so these shares needn't show which atom is held most loosely.", "A separate calculation of its harmonic spectrum, by frozen waves, found no imaginary mode at its own wavevectors."]}, "run_times": {"this_property": ["Drawing of randomly displaced supercells: 3 s on 4 vCPUs (Intel Xeon).", "r²SCAN+U single point, 21 runs (spin-polarised): from 25 s (180 atoms, 1 k-point) to 94 s (144 atoms, 4 k-points) on 16 vCPUs, summing to 16 min.", "r²SCAN+U single point, 14 runs (spin-polarised): from 41 s (108 atoms, 3 k-points) to 5.8 min (180 atoms, 1 k-point) on 4 vCPUs, summing to 33 min.", "r²SCAN+U single point, 9 runs (spin-polarised): from 4 s (108 atoms, 4 k-points) to 5 s (180 atoms, 4 k-points) on one H100 GPU, summing to 38 s.", "PBEsol+U single point (36 atoms, 24 k-points, spin-polarised): 20 s on 4 vCPUs (AMD EPYC 9R45).", "PBEsol+U single point (36 atoms, 90 k-points, spin-polarised): 27 s on 16 vCPUs (Intel Xeon).", "PBEsol+U relaxation (36 atoms, 24 k-points, spin-polarised, 6 steps): 38 s on 4 vCPUs (Intel Xeon 6975P-C).", "PBEsol+U single point with band energies, 3 runs (36 atoms, 90 k-points, spin-polarised): from 39 s (bands at 10 k-points) to 3.1 min (bands at 36 k-points) on 4 vCPUs (Intel Xeon), summing to 5.2 min.", "PBEsol+U DFPT permittivity and Born charges with their ground state (36 atoms, 54 k-points, further k-points of its own for the field's response, spin-polarised): 2.0 min on 16 vCPUs (AMD EPYC).", "phono3py and FourPhonon, phonon Boltzmann transport with three-phonon scattering and randomly sampled four-phonon processes, after a fit of force constants to given forces (18 atoms, 405 three-phonon q-points): 4.6 min on 16 vCPUs (AMD EPYC).", "Together these used 8.8 vCPU-hours and 38 s of an H100."]}}